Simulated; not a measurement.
{"property": "capture of carriers at a defect's level", "host": "monoclinic HfO₂", "formula": "HfO2", "space_group": "P2_1/c", "defect": "an interstitial Co", "symbol": "Co_i", "level": "(+1/0)", "method": "Every value is calculated by DFT, and not measured, in our plane-wave PAW DFT code. Each is under its method's name: the screened hybrid HSE06; DD-r²SCAN, which is r²SCAN with a share of 1/ε∞ = 0.22 of unscreened exact exchange; the middle-range hybrid HISS; or plain r²SCAN, whose gap is too narrow. The cell has 144 sites, on r²SCAN's lattice, with one mean-value k-point and smooth cutoffs centred on 510 eV (HSE06 and HISS) and 540 eV (DD-r²SCAN and r²SCAN). Each charge's start came from a search of many sites, shapes and spins in r²SCAN and HSE06. HSE06 relaxed those starts. To find two states that a downhill path joins, one charge's structure is then given the other charge and relaxed. Each method relaxed both states at those spins, and followed each along the line through the minima, with closed shells kept unpolarised. Lower electronic states were searched for at both minima's structures, and not at the other points. The points take a looser SCF tolerance than the default, which moved a test's energy by under 0.2 meV. Where the carrier leaves its orbital on the defect, the difference of the two curves is extended as a straight line. Levels have Kumagai and Oba's correction (Phys. Rev. B 89, 195205), and count from that method's own band edges. The ions beyond the cell are added, as a second vibration that a point charge displaces, to the relaxation energies, Huang–Rhys factors, light, barriers and cross-sections. Cross-sections follow Alkauskas, Yan and Van de Walle (Phys. Rev. B 90, 075202), on each method's anharmonic curves. All take HSE06's electron–phonon coupling with the bands within 26 meV of the edge, uncorrected for the cell's charge, and a point charge's Sommerfeld factor at HSE06's harmonic mean mass. That analysis is by our own code. There is no spin–orbit coupling, dispersion term, vibrational entropy or narrowing of the gap by vibrations.", "lab_check": {"result": "This kind missed most of the marks that were set before it was compared with measurements. Only its levels passed. The figures are HSE06's, mostly for Si, Ge and GaN, and no gate oxide or silicon nitride was checked.", "levels": "Passed in HSE06 and DD-r²SCAN, and missed in the other two. 55 of 57 were found, and missed by 0.13 eV on average (10% of the gap), and by up to 0.67. DD-r²SCAN's missed by 0.13, HISS's by 0.18 and r²SCAN's by 0.28. Differences within a host missed by 0.14 eV, which is 90% of their mean size, though those over 0.2 eV had the right sign in 93% of pairs. The only three in oxides (Ga₂O₃ and ZnO) were all about 0.4 eV too shallow (34 to 71% of their depth). HSE06's gaps of GaN and AlN are 8% too narrow, and the other hybrids' 5 to 16% too wide. Oxides' gaps may be further off.", "relaxation_energies": "Missed. 20 were too large by 0.17 eV on average (53% of the measured mean), as an offset and not a factor, and the other hybrids' were larger still. In GaN about 0.07 eV of that comes from how the measured ones are defined. Changes within a host were good to 28%, and those over 0.1 eV had the right sign in 96% of pairs. Ten phonon energies were 37% too low, largely as they leave out the ions beyond the cell.", "light": "Missed. All 16 energies were too low, by 0.45 eV on average (17%; DD-r²SCAN's missed by 12% and HISS's by 11%) and by up to 1.3 in ZnO, though changes over 0.2 eV within a host all had the right sign. Ten widths in GaN were within 11% on average, but their order was unreliable.", "cross_sections": "Missed badly. 30 of 44 got a value. The 16 that release under three times their relaxation energy were off by a median factor of 10, and by up to 10⁵. The other 14 were off by a median factor of about 6,000, and by up to 10¹⁰ or more, nearly all too low, as were all 7 at attractive centres.", "barriers": "Missed. The cross-sections' own had a value for only 11, which missed by 0.02 eV on average, or as much as their size. Of the 16 classical barriers on the curves, 8 were under 0.1 eV, and the rest were 0.12 to 2.3 eV. So a high barrier or a small cross-section here doesn't show that the real capture is slow."}, "known_error": "A random sample, of 69 levels of 25 defects, was repeated in HSE06 in a cell about twice as large, at one k-point. In gaps over 2 eV the levels moved by 0.3% of the gap on average, the relaxation energies by 1.5% of their mean and the barriers by 5% of theirs. In narrower gaps those were 1.3%, 7% and 27%, the last mostly in a few cases. Cross-sections typically moved under twofold, but at worst by over 10⁵ (in Ge). By the later, fuller set of those repeats, about one in nine distances between the minima, and one in seven Huang–Rhys factors, moved by 10% or more. Searching 26 crossings in all coordinates changed their barriers by about 20% of their mean, and lowered 5 by over 0.1 eV. In a small cell, VASP's HSE06 repeated 172 sums of the two relaxation energies to 0.3% of their mean in the wider gaps, and to 0.5% in the narrower. In one more it ended in another electronic state, and was 55% higher. A barrier that rests on an extended curve is rough. Searching 47 defects again, with three times the random moves, found a state that was over 0.1 eV lower at 5 of their 154 stable charges (3%), all in oxides.", "definitions": "Q is the mass-weighted distance along the straight line from the higher charge's minimum (x = 0) to the lower's (x = 1). A charge's relaxation energy is its energy at the other's structure above its own minimum. Its phonon energy is from the cell's curvature along Q about that minimum, and its Huang–Rhys factor counts the phonons in its relaxation. A barrier on the curves is the least classical energy at which the two states meet, with the carrier at its band's edge. Tunnelling or a crossing off the line can make a real activation energy far lower, and a repulsive centre's field adds to it. Marcus's is (released − λ)²/4λ, for the mean relaxation energy λ, where the two are within twofold. A capture is inverted if it releases more than the final charge's relaxation energy. Light's energies are vertical ones, between the level and that band's edge. They're given where they lie in the gap and both charges keep the carrier on the defect, and don't show that it glows. A width is at half height, for a Gaussian. It takes one vibration along the line for all those in the cell, and so is narrower than they would give wherever soft and stiff ones both take part. A cross-section is for direct capture by many phonons alone, into one final structure, and is the coefficient over √(3kT/m), with the density-of-states mass. It leaves out capture through excited or hydrogen-like states, other vibrations, Auger capture and light, so a real one can be far larger. The carrier is taken to be in its band, though many oxides trap holes by themselves. A host's atom between the sites, with an empty site beside it, has sometimes just swung aside by about 1 Å, with its bonds whole. A small v is a vacancy.", "notes_with_values_in_HSE06_unless_they_name_another_method": ["In this host HSE06 traps a hole with no defect, about 0.11 eV from its band's edge. So a defect binds one only by as much as its level is deeper than that.", "Some of these results are doubtful; see the notes after them."], "band_gap_eV": {"HSE06": 5.72, "DD-r²SCAN": 6.58, "HISS": 6.58, "r²SCAN": 4.59}, "level_above_valence_band_eV": {"HSE06": 4.45, "DD-r²SCAN": 5.09, "HISS": 5.29, "r²SCAN": 3.37}, "distance_between_the_minima_u½Å": {"HSE06": 4.45, "DD-r²SCAN": 4.47, "HISS": 4.34, "r²SCAN": 4.28}, "longest_move_of_an_atom_Å": {"HSE06": 0.28, "DD-r²SCAN": 0.28, "HISS": 0.26, "r²SCAN": 0.29}, "part_of_each_relaxation_energy_from_ions_beyond_the_cell_eV": 0.28, "states": [{"charge": 1, "net_spin_μB": 2, "structure_in_HSE06": "One Co lies between the sites, with 6 O at 1.96 to 2.43 Å and 5 Hf at 2.55 to 2.78 Å.", "relaxation_energy_eV": {"HSE06": 1.24, "DD-r²SCAN": 1.33, "HISS": 1.35, "r²SCAN": 1.1}, "phonon_energy_meV": {"HSE06": 20, "DD-r²SCAN": 21, "HISS": 22, "r²SCAN": 19}, "Huang_Rhys_factor": {"HSE06": 50.0, "DD-r²SCAN": 52.0, "HISS": 51.0, "r²SCAN": 47.0}}, {"charge": 0, "net_spin_μB": 1, "structure_in_HSE06": "One Co lies between the sites, with 4 O at 1.92 to 2.15 Å and 5 Hf at 2.60 to 2.75 Å.", "relaxation_energy_eV": {"HSE06": 1.4, "DD-r²SCAN": 1.45, "HISS": 1.48, "r²SCAN": 1.26}, "phonon_energy_meV": {"HSE06": 25, "DD-r²SCAN": 26, "HISS": 26, "r²SCAN": 25}, "Huang_Rhys_factor": {"HSE06": 48.0, "DD-r²SCAN": 49.0, "HISS": 49.0, "r²SCAN": 43.0}}], "electron_capture": {"reaction": "Co_i(+1) + e⁻ → Co_i(0)", "centre": "attractive", "energy_released_eV": {"HSE06": 1.27, "DD-r²SCAN": 1.49, "HISS": 1.28, "r²SCAN": 1.22}, "barrier_on_the_curves_eV": {"HSE06": 0.0, "DD-r²SCAN": 0.0, "HISS": 0.01, "r²SCAN": 0.0}, "Marcus's_barrier_eV": {"HSE06": 0.0, "DD-r²SCAN": 0.0, "HISS": 0.0, "r²SCAN": 0.0}, "absorbed_light_that_frees_the_carrier_eV": {"HSE06": 2.51, "DD-r²SCAN": 2.82, "HISS": 2.63, "r²SCAN": 2.32}, "doubts_on_the_cross_section": "A value over 2.7e-14 cm² passes what s-wave scattering allows at 300 K, so it only shows that the capture is very fast.", "direct_multiphonon_cross_section_at_300_K_cm²": {"HSE06": 1.2e-13, "DD-r²SCAN": 1.6e-13, "HISS": 9.8e-14, "r²SCAN": 1.4e-13}, "its_range_among_the_hybrids_in_decades": 0.2, "in_HSE06": {"coupling_eV_per_u½Å": 0.017, "coupling_taken_at": "Co_i(0)", "Sommerfeld_factor_at_300_K": 10.0, "coefficient_at_300_K_cm³_per_s": 1.1e-06, "cross_section_cm²": {"150 K": 2.9e-13, "450 K": 7e-14}, "its_activation_energy_near_300_K_eV": -0.03}}, "hole_capture": {"reaction": "Co_i(0) + h⁺ → Co_i(+1)", "centre": "neutral", "energy_released_eV": {"HSE06": 4.45, "DD-r²SCAN": 5.09, "HISS": 5.29, "r²SCAN": 3.37}, "barrier_rests_on_an_extended_curve_in": "HSE06, DD-r²SCAN, HISS and r²SCAN", "barrier_on_the_curves_eV": {"HSE06": "over 2.5", "DD-r²SCAN": "over 2.5", "HISS": "over 2.5"}, "Marcus's_barrier_eV": {"HSE06": 1.86, "DD-r²SCAN": 2.47, "HISS": "over 2.5", "r²SCAN": 1.02}, "emitted_light_eV": {"HSE06": 3.21, "DD-r²SCAN": 3.76, "HISS": 3.94, "r²SCAN": 2.27}, "its_width_at_0_K_eV": {"HSE06": 0.47, "DD-r²SCAN": 0.49, "HISS": 0.5, "r²SCAN": 0.46}, "absorbed_light_that_frees_the_carrier_eV": {"DD-r²SCAN": 6.53}, "doubts_on_the_cross_section": "In HSE06 the capture releases over three times its relaxation energy, where one vibration gives far too little, and other routes usually take over.", "direct_multiphonon_cross_section_at_300_K_cm²": {"HSE06": "under 1e-24", "DD-r²SCAN": "under 1e-24", "HISS": "under 1e-24", "r²SCAN": "under 1e-24"}, "in_HSE06": {"coupling_eV_per_u½Å": 0.0042, "coupling_taken_at": "Co_i(+1)", "Sommerfeld_factor_at_300_K": 1.0}}, "agreement_between_methods": {"the_level_lies": {"in the gap's upper half": "HSE06, DD-r²SCAN, HISS and r²SCAN"}, "the_lower_barrier_on_the_curves_is": {"the electron's": "HSE06, DD-r²SCAN, HISS and r²SCAN"}, "the_electron's_capture_is": {"not inverted": "HSE06, HISS and r²SCAN", "inverted": "DD-r²SCAN"}, "the_hole's_capture_is": {"inverted": "HSE06, DD-r²SCAN, HISS and r²SCAN"}, "range_of_λ_among_the_hybrids_as_percent_of_its_mean": 7}, "atoms_in_HSE06": {"orbital_that_takes_the_carrier": "By Löwdin's projections at x = 0.5 and one k-point, which can make like atoms differ, it has 38% on Co1 (mostly d), 19% on Hf2 (mostly d), 14% on Hf3 (mostly d) and 6% on O6 (mostly p), and 2% on the half of the atoms that is furthest from the defect.", "bonds_and_near_distances_that_change_most_Å_from_+1_to_0": ["O5–Co1 2.322 → 2.785", "Hf6–O6 2.279 → 2.098", "Hf4–Co1 2.770 → 2.600", "Hf1–Co1 2.546 → 2.651", "O4–Co1 2.254 → 2.154", "Hf5–Co1 2.778 → 2.680"], "columns": "atom | place at x = 0, in Å from the defect's middle | move to x = 1, in Å | moments at x = 0 and 1, in μB | Bader charges likewise", "nearest_atoms": ["Co1 | 0.00 0.00 0.00 | -0.08 0.19 0.13 | 1.83 1.42 | 0.75 0.39", "O1 | -0.96 -1.21 1.21 | -0.01 0.05 -0.05 | 0.01 -0.01 | -1.35 -1.33", "O2 | 1.42 1.11 -0.89 | -0.03 -0.02 0.04 | 0.02 -0.01 | -1.40 -1.39", "O3 | -1.37 1.51 0.11 | -0.10 0.14 0.07 | 0.03 0.02 | -1.37 -1.36", "O4 | 0.96 1.12 1.71 | -0.01 0.04 0.05 | 0.04 0.03 | -1.41 -1.41", "O5 | -0.45 -1.77 -1.44 | 0.10 -0.21 -0.16 | 0.03 -0.01 | -1.36 -1.36", "O6 | 1.88 -1.42 -0.60 | 0.22 -0.10 -0.09 | 0.04 -0.04 | -1.40 -1.41", "Hf1 | 0.82 -0.39 -2.38 | 0.01 -0.06 0.10 | -0.01 -0.05 | 2.70 2.68", "Hf2 | 0.36 -2.64 0.39 | 0.04 0.13 -0.08 | 0.01 -0.14 | 2.74 2.65", "Hf3 | 2.62 0.03 0.82 | -0.09 -0.04 -0.03 | 0.00 -0.10 | 2.73 2.67", "Hf4 | 0.36 2.72 0.38 | -0.01 0.02 0.01 | 0.00 -0.02 | 2.74 2.70", "Hf5 | -2.64 0.01 0.86 | -0.01 0.02 0.00 | -0.01 -0.02 | 2.74 2.70", "Hf6 | 3.00 -2.99 -1.81 | 0.02 -0.02 -0.03 | 0.01 -0.01 | 2.77 2.77"]}, "curves_in_HSE06": {"columns": "x | Q in u½Å | the cell's energy in eV above its own minimum, of Co_i(+1) | of Co_i(0). Brackets mark a point that the curve leaves out, as one charge's electrons are changing their state there or before it, and a dash one that wasn't obtained.", "points": ["-1.28 | -5.72 | 2.663 | –", "-1.02 | -4.52 | 1.457 | –", "-0.72 | -3.22 | 0.651 | –", "-0.39 | -1.72 | 0.164 | (1.416)", "0.00 | 0.00 | 0.000 | 1.120", "0.25 | 1.11 | 0.059 | 0.681", "0.50 | 2.23 | 0.233 | 0.327", "0.75 | 3.34 | 0.526 | 0.088", "1.00 | 4.45 | 0.954 | 0.000", "1.32 | 5.88 | 1.729 | 0.164", "1.61 | 7.15 | (2.592) | 0.616", "1.90 | 8.46 | – | 1.412", "2.20 | 9.80 | – | 2.610"]}, "host_crystal": {"primitive_cell_Å": ["5.1136 0.0000 -0.0068", "0.0000 5.1816 0.0000", "-0.8647 0.0000 5.2237"], "supercell_matrix": [[-1, 2, -1], [1, 2, 1], [2, -1, -1]], "nearest_image_Å": 12.4, "means_over_directions_in_r²SCAN": {"optical_permittivity": 4.55, "static_permittivity": 17.6, "mean_longitudinal_optical_phonon_meV": 83}, "masses_of_one_band_and_valley_in_HSE06": {"electron": {"density_of_states": 1.6, "harmonic_mean": 1.3}, "hole": {"density_of_states": 3.1, "harmonic_mean": 2.7}}}, "notes_on_the_results": {"notes_with_values_in_HSE06_unless_they_name_another_method": ["This Co_i(+1) lies 0.21 eV above the lowest that was found at that charge, and so is metastable. The level between the two charges' lowest states is at 4.66 eV from the valence band's edge."]}, "run_times": ["HSE06 relaxation and search for lower electronic states in our DFT code, 4 runs (145 atoms): 45 to 63 s each on one H200.", "HSE06 in our DFT code: both charges' relaxations, the points of both curves, and the searches for lower electronic states (145 atoms): 340 s on one H200.", "HSE06 relaxation of the perfect supercell, and band edges in the primitive cell, in our DFT code (144 atoms): 19 s on one H200.", "HSE06 electron–phonon couplings with the band edges in our DFT code (145 atoms): 232 s on one H200.", "DD-r²SCAN in our DFT code: both charges' relaxations, the points of both curves, and the searches for lower electronic states (145 atoms): 490 s on one H200.", "DD-r²SCAN relaxation of the perfect supercell, and band edges in the primitive cell, in our DFT code (144 atoms): 17 s on one H200.", "HISS in our DFT code: both charges' relaxations, the points of both curves, and the searches for lower electronic states (145 atoms): 406 s on one H200.", "HISS relaxation of the perfect supercell, and band edges in the primitive cell, in our DFT code (144 atoms): 49 s on one H200.", "r²SCAN in our DFT code: both charges' relaxations, the points of both curves, and the searches for lower electronic states (145 atoms): 2,331 s on 32 vCPUs (Intel Xeon).", "r²SCAN relaxation of the perfect supercell, and band edges in the primitive cell, in our DFT code (144 atoms): 20 s on 32 vCPUs (AMD EPYC)."]}